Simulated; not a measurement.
{"formula": "SrMoN3", "space_group": "P1", "property": "point defect", "of": {"defect": "C on N's site", "site": ["N", "1a", 0.6517, 0.3822, 0.6819]}, "method": {"name": "r²SCAN supercell at one k-point, searched from several starting structures in PBEsol, relaxed in VASP, given its energies by single points in our DFT code, corrected for its size, and set against HSE06's band edges", "program": "VASP 6.6.1 for the supercells' structures, with our DFT code for their energies, our DFT code for the band edges and the permittivity, and pydefect 0.10.1 for the correction", "known_error": "Twenty-four acceptors' levels were 0.26 eV from measured ones on average, and mostly too deep; formation energies were 0.5 eV off for Schottky and Frenkel pairs, nearly all in halides, and a like calculation of neutral oxygen vacancies was 0.8 eV off. All those tests but the oxygen vacancies' had VASP's energies for the supercells, and not our DFT code's. The cells weren't relaxed again in our DFT code, which would usually change the energies only slightly."}, "notes": ["Only the nearest neighbours are listed, so longer bonds may be left out."], "caution": "Some of these results are doubtful; see the notes after them.", "structure": {"cell": {"a": 3.665, "b": 6.319, "c": 6.616, "alpha": 109.94, "beta": 96.42, "gamma": 90.7}, "sites": [["Sr", "1a", 0, 0, 0], ["Sr", "1a", 0.0637, 0.5366, 0.4672], ["Mo", "1a", 0.4763, 0.5125, 0.984], ["Mo", "1a", 0.5392, 0.037, 0.4802], ["N", "1a", 0.0642, 0.1056, 0.4229], ["N", "1a", 0.5127, 0.337, 0.1422], ["N", "1a", 0.5221, 0.8096, 0.1673], ["N", "1a", 0.5531, 0.8701, 0.6455], ["N", "1a", 0.6517, 0.3822, 0.6819], ["N", "1a", 0.9462, 0.4907, 0.8427]], "relaxed_in": "r²SCAN", "starting_structure": "a calculated one from the Alexandria database"}, "values": {"host_band_gap_eV": 1.42, "stable_charges": null, "transition_levels": [{"charges": "+3/+2", "above_valence_band_eV": null, "below_conduction_band_eV": null}], "formation_energy_with_fermi_level_at_valence_band_top_eV": {"+3": -1.09, "+2": null}, "formation_energy_with_fermi_level_in_mid_gap_eV": 1.05, "growth_for_these_energies": {"chemical_potentials_from_elements_at_0_K_eV": {"C": -1.29, "N": 0.0}, "in_equilibrium_with": ["the phases into which the crystal would decompose, in its place", "solid Sr₂Mo₂N₅ (structure by analogy)", "solid SrCN₂ from the Materials Project", "solid Sr₂Mo₆N₉ from our own calculations"]}}, "ground_state": {"method": "r²SCAN", "program": "our DFT code", "energy_above_hull_meV_per_atom": 54, "magnetic_order": "none"}, "notes_on_the_results": {"notes": ["Charges from +3 to −1 were calculated, in a supercell of 60 atoms whose images lie 9.7 Å apart. There, at one mean-value k-point, away from Γ, VASP relaxed 16 defect structures with PBEsol, and then, with r²SCAN, the best at each charge that the defect held. A relaxation stops, often at its first step in the second functional, once it is predicted to gain under 4 meV more in the first or 8 meV in the second, and that gain is counted. One that runs out of steps may have up to 50 meV left. The size correction (after Kumagai and Oba) uses a static permittivity of 13 to 22 by axis. Of three sites it is on the one that is lowest at a charge of −1, by 1.55 and 1.79 eV in PBEsol. Its other charges were started only there, and on another site its levels may differ. Of the six sites that N has, only three were calculated.", "Aligned by the mean electrostatic potential, HSE06's valence-band top lies 0.44 eV below r²SCAN's, and its conduction-band bottom 0.15 eV above r²SCAN's, whose gap is 0.84 eV with the supercell's settings. Unless it is said below, a deep level stays put while those edges move, so its depth changes by that edge's shift.", "The formation energies and levels are from single points in our DFT code with r²SCAN, at the same k-point, on the structures that VASP relaxed: the perfect cell's and the defect's at charges of +3, +2, +1, 0 and −1. The elements' energies are our DFT code's too, as the chemical potentials are. The structures, the spins, the orbitals that decide which states count and the band masses are VASP's. So are r²SCAN's own gap and band edges above.", "The level (+3/+2) isn't settled: at a charge of +2, its electron might trap itself in so polar a crystal, and no distortion that would trap it was calculated. It isn't known whether the defect can turn negative. At a charge of +1 the electron has a wide orbital made of the band's own states, so that electron's energy is counted from the conduction-band bottom, and moves with it from r²SCAN to HSE06.", "At a charge of +1, it has 2 N at 1.32 Å, where N had 1 N at 1.41 Å, and lies 1.0 Å off the site. At a charge of +3, it has 2 N at 1.32 Å, where N had 1 N at 1.41 Å, and lies 1.0 Å off the site.", "By these energies the crystal can't form from N₂ at 1000 K and 1 bar (−1.03 eV for N), so, of the growths that its competing phases allow, the one that needs the least of that gas is taken, whether or not it is the best. These energies put the crystal 53 meV per atom above its competing phases of other formulas, so it is taken as level with them, which narrows the chemical potentials' range or fixes them.", "These further numbers aren't settled. States at a charge of +2 and 0 aren't counted, since a carrier might trap itself more deeply. A state at a charge of −1 isn't counted, since a carrier is too loosely held for this method to be trusted on its energy. If they are counted, then by r²SCAN's own states, at +3, +2, +1, 0 and −1, (+3/+2) lies 0.67 eV above the valence-band top, the metastable (+1/0) lies 0.17 eV below the conduction-band bottom, (+2/0) lies 0.16 eV below the conduction-band bottom and (0/−1) lies 0.07 eV below the conduction-band bottom. A carrier in a wide orbital is counted from its band edge there, and moves with it from r²SCAN to HSE06. The energy of so spread an electron depends on the cell. At its one k-point, the perfect crystal's lowest empty level lies 0.30 eV above the conduction-band bottom. The formation energy in mid-gap is then 1.00 eV, under the conditions of growth that favour the defect most.", "Whether a charge more negative than +2 is stable isn't known, since that turns on an energy that this method can't give.", "These numbers aren't settled, and are only for information. The charges that came out stable are +3, +1 and 0. With the Fermi level at the valence-band top, the formation energy came out at 0.08 eV or less at a charge of +2, 0.85 eV at +1 and 2.23 eV or less at 0. A bound isn't a run's energy, but that of the next charge with a weakly bound carrier added. Counted from the valence-band top, the runs put the level (+3/+1) at 0.97 eV.", "With the Fermi level less than 0.36 eV above the valence-band top its energy is below zero, so it would form until it had pushed the Fermi level back. No growth is in equilibrium with so unstable a crystal. Its own atoms' chemical potentials are on average 0.05 eV higher than those that are used, and one element's may be many times that, which would shift the formation energies, but not the levels.", "The remaining notes are on the crystal's structure and ground state.", "Learned potentials relaxed some other structures of this formula and put them higher, and DFT didn't calculate them, so one may still be lower.", "At its size, the gap in r²SCAN is typically 20 to 40% too narrow, by our tests, and can be under half the real one."]}, "run_times": {"this_property": ["Our DFT code, r²SCAN single point (10 atoms, 60 k-points): 8 s on 4 vCPUs (AMD EPYC).", "Our DFT code, HSE06 single point with band energies (10 atoms, 128 k-points, bands at 4 k-points): 2.5 min on 16 vCPUs (AMD EPYC).", "Our DFT code, r²SCAN single point with band energies (10 atoms, 128 k-points, bands at 4 k-points): 14 s on 4 vCPUs (AMD EPYC).", "Our DFT code, r²SCAN DFPT Γ-point phonons, permittivity and Born charges with their ground state (10 atoms, 180 k-points, further k-points of its own for the field's response): 71 s on 16 vCPUs (AMD EPYC).", "pydefect, finite-size charge corrections, 18 runs: 1 to 3 s each on 4 vCPUs, summing to 43 s.", "Our DFT code, r²SCAN single point, 6 runs (60 atoms, 1 k-point): from 17 s to 73 s (spin-polarised) on 4 vCPUs (Intel Xeon), summing to 4.4 min.", "Its runs, timed or not, include those on the perfect crystal, and any on an element, but not those behind its hull of competing phases."]}}